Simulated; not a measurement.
{"material": "amorphous SiO₂/largely crystalline HfO₂ with an oxide layer of Dy, at 3.6×10¹⁴ cations/cm²", "family": "thinner and thicker dipole layers between amorphous silica and largely crystalline hafnia", "design": {"dopant": "Dy", "codopant": null, "share": 50, "cations": 4}, "added_cations_1e14_per_cm2": {"Dy": 3.63}, "method": "Learned potentials made this structure. NEP89 quenched the two films, and PET-MAD relaxed them, and then, with every mass set to 25 u, melted the middle of the stack at 5000 K, held it at 3200 K for 4.5 ps, cooled it to 1400 K in 9 ps and then to 100 K, and relaxed it. r²SCAN in our DFT code at 500 eV (PAW, Γ point, dipole correction) then relaxed it for up to 12 steps, towards 0.12 eV/Å. Atoms tagged 0 stayed where the potentials put them, and those tagged 2 moved as one body. The undoped stacks' and crystalline oxides' values were calculated beforehand in our DFT code, with the same PAW files. A threshold shift is the vacuum step of a blank, which is the same stack with a layer of HfO₂, less this stack's. The learned potential is poor for open 4f shells, so it melted Y in place of Dy, and only the DFT relaxation tells the two apart. There Dy is trivalent, with its 4f electrons held in the core, so their levels are left out of the gap. The blank's layer has as many cations as this one. What HSE06 adds to the blank is taken from a blank with eight. No cell was tested for whether bonds still join the silica to the hafnia.", "check_against_measurements": "At this dose the method failed its check. With La, Al and Y, mean shifts from the blank were 0.165 V off, where predicting no shift gives 0.166, though the three came out in the measured order. From the stack with no layer, which wasn't the check's zero, they were 0.05 V off. The measured values were interpolated or scaled from other doses, and the other elements and quantities are unchecked at this one. Measured with Dy alone, in other stacks: about −0.25 V from a 1 nm cap, of which an unknown share reached the interface (Van Elshocht et al., Journal of Vacuum Science and Technology B 27, 209, 2009).", "limits": "There is no silicon channel, gate metal or fixed charge, and the layer was put at the interface by hand. The potentials have no explicit long-range electrostatics. PET-MAD's energies favour large dipoles more than r²SCAN's do, so it probably exaggerates differences between layers. The slab's free faces can set its gap. The melt's height is fixed by an assumed volume for each oxide, which the added thickness mostly repeats.", "note": "This is one small glass. Its step scatters from glass to glass by 0.6 to 1.2 V, depending on the layer, so only the mean of many is a prediction. A state's shares are as our DFT code divides it among the atoms, and another division would give other shares.", "caution": "Some of these results are doubtful; see the notes after them.", "zero_of_the_shifts": "The blank only adds HfO₂ to HfO₂, which should shift nothing, yet its vacuum step lies 0.21 ± 0.05 V from that of the stack with no layer, for an unknown cause. So the zero of these shifts is unsure by about that much, and those from the blank were mostly more negative than the measured ones. This layer's mean shift is negative from the blank and positive from the stack with no layer, so the calculation doesn't show which way it moves a threshold.", "threshold_shift_of_all_cells_V": {"mean": -0.096, "standard_error": 0.072, "cells": 127, "mean_from_the_stack_with_no_layer": 0.116}, "r2SCAN": {"vacuum_step_hafnia_less_silica_eV": -0.306, "slab_gap_eV": 4.288, "highest_filled_state_shares": {"O": 0.95, "Si": 0.0, "Hf": 0.05, "Dy": 0.0}, "lowest_empty_state_shares": {"O": 0.67, "Si": 0.26, "Hf": 0.03, "Dy": 0.03}, "threshold_shift_V": -0.814, "largest_force_left_eV_per_angstrom": 0.079, "dopants": {"Dy": {"effective_coordination_number": 4.78, "oxygen_bond_angstrom": 2.211, "share_of_its_oxygens_on_Si": 0.41, "share_of_its_oxygens_on_Hf": 0.71}}, "Si_O_Si_bridges": 43, "oxygens_on_one_Si": 9, "O_O_bonds": 0}, "HSE06_on_that_structure": {"vacuum_step_hafnia_less_silica_eV": -0.393, "slab_gap_eV": 5.305}, "structure_from_the_learned_potentials": {"cell_angstrom": [10.5, 10.5, 28.0], "elements": "O O O O Si O O Si O O O Si O O Si O O Si O O O O O O O O O O Si O Si O Si O O Si O Si O O O O Si O Si O O Si O O Si Si Si O O Si O O O O O Si Si O Si Si O Si Si Si O O O O O O O O O O O Hf Hf O Hf Hf O O O O O O O O O O O O O Hf O Hf O Hf O O O Hf O O O O Hf O O O O O Hf O Hf O Hf Hf Hf Hf Hf Hf Hf Hf O O O Hf Hf O O Hf O O O Hf O Hf Dy O Dy O O Dy Dy O O O", "tags": "1011110101001111001100110100100110001000100101010101011100000001010010011121111122212121112221212222221212111222111122121121111121221222222211121111111111", "positions_angstrom": [[1.203, 1.796, 10.058], [8.316, 8.392, 5.471], [4.82, 5.526, 16.952], [1.851, 0.257, 12.037], [2.422, 1.5, 11.153], [8.906, 5.385, 12.808], [6.318, 6.711, 5.293], [3.085, 4.034, 13.002], [1.421, 1.264, 5.547], [5.768, 3.161, 10.945], [6.534, 1.057, 5.972], [5.37, 5.598, 5.984], [4.331, 9.276, 10.074], [4.459, 5.221, 9.667], [8.986, 8.17, 11.046], [9.392, 2.982, 14.335], [9.181, 1.003, 5.613], [1.27, 0.757, 8.844], [7.734, 1.946, 12.364], [7.237, 1.994, 17.475], [0.269, 9.429, 5.747], [5.67, 9.144, 5.779], [8.219, 8.073, 12.416], [3.034, 7.408, 8.928], [2.613, 5.385, 7.588], [6.725, 5.496, 11.178], [7.86, 4.992, 8.149], [8.038, 2.604, 7.329], [5.297, 4.7, 10.978], [3.978, 0.631, 5.748], [2.709, 4.539, 6.203], [9.055, 6.521, 10.333], [2.84, 8.678, 9.892], [3.137, 3.019, 6.501], [5.168, 0.045, 8.045], [8.206, 8.943, 8.372], [1.664, 9.729, 9.395], [0.126, 0.5, 6.13], [1.202, 4.577, 5.611], [2.591, 0.856, 7.917], [5.247, 1.381, 12.9], [9.595, 8.329, 7.793], [6.825, 8.054, 6.054], [4.32, 4.95, 12.283], [2.78, 1.459, 6.416], [3.73, 1.237, 10.232], [8.992, 4.563, 5.809], [8.329, 5.334, 11.369], [10.44, 6.802, 5.819], [6.222, 0.687, 10.457], [10.389, 5.257, 6.292], [1.242, 9.22, 12.046], [3.793, 6.082, 8.428], [10.38, 8.928, 11.187], [9.033, 4.142, 10.371], [6.228, 1.766, 11.708], [3.939, 5.173, 5.316], [8.042, 10.459, 7.806], [7.034, 8.044, 7.683], [0.086, 0.824, 7.743], [4.993, 6.322, 7.385], [9.786, 8.22, 6.178], [7.77, 4.099, 6.799], [8.105, 8.937, 9.946], [9.235, 4.966, 9.018], [4.891, 0.227, 9.654], [6.305, 4.276, 6.141], [5.329, 0.082, 6.422], [8.564, 1.664, 13.756], [7.97, 1.132, 6.694], [10.423, 5.112, 7.926], [2.337, 8.227, 11.358], [4.19, 8.651, 17.215], [10.034, 3.385, 19.049], [5.641, 6.989, 22.653], [9.822, 7.053, 18.974], [4.945, 3.465, 19.001], [7.708, 4.567, 17.882], [4.406, 0.013, 19.1], [2.826, 6.809, 15.407], [8.403, 1.737, 20.891], [1.683, 8.734, 22.279], [4.27, 10.485, 21.18], [9.658, 1.72, 16.782], [9.517, 3.487, 21.18], [3.182, 6.65, 17.453], [5.681, 5.232, 20.697], [6.878, 7.14, 18.445], [6.537, 3.865, 15.265], [7.634, 9.25, 15.607], [8.082, 6.983, 22.705], [2.831, 10.485, 22.704], [3.154, 5.236, 20.892], [6.806, 6.693, 14.595], [0.39, 6.987, 22.651], [1.775, 1.662, 17.061], [5.641, 3.485, 22.655], [0.433, 8.733, 20.694], [2.831, 3.485, 22.707], [1.682, 5.235, 22.279], [8.082, 10.484, 22.704], [6.935, 8.734, 22.281], [10.187, 9.614, 16.585], [1.683, 1.733, 22.28], [1.598, 8.005, 17.446], [0.431, 5.236, 20.693], [9.512, 0.059, 18.953], [8.23, 0.147, 16.847], [4.353, 6.903, 19.13], [3.154, 1.736, 20.891], [8.405, 8.734, 20.89], [8.402, 5.236, 20.889], [8.198, 3.377, 16.323], [4.55, 1.266, 16.842], [1.006, 8.826, 13.553], [9.623, 0.474, 13.727], [8.082, 3.486, 22.707], [5.681, 1.727, 20.697], [0.183, 8.877, 18.529], [0.431, 1.726, 20.695], [3.081, 10.446, 17.375], [7.552, 1.4, 15.054], [6.934, 1.733, 22.281], [5.663, 8.63, 18.591], [1.333, 8.134, 15.374], [10.376, 5.206, 18.294], [0.382, 1.593, 18.491], [6.04, 5.325, 18.563], [4.268, 3.486, 21.184], [5.631, 1.632, 18.55], [2.831, 6.984, 22.705], [5.682, 8.733, 20.697], [1.607, 10.349, 18.801], [9.52, 10.486, 21.178], [6.934, 5.235, 22.282], [3.154, 8.735, 20.89], [0.391, 3.487, 22.649], [4.269, 6.987, 21.181], [5.641, 10.486, 22.653], [0.39, 10.485, 22.651], [1.774, 5.354, 17.98], [8.263, 7.858, 14.411], [2.274, 9.968, 15.574], [9.519, 6.986, 21.178], [5.344, 2.055, 14.93], [6.862, 10.187, 18.244], [10.413, 4.983, 14.277], [3.836, 3.606, 14.371], [10.062, 7.091, 15.032], [0.634, 0.888, 15.251], [5.11, 5.521, 14.832], [9.89, 4.631, 16.421], [1.772, 4.871, 13.281], [2.673, 2.775, 12.066]]}, "structure_after_r2SCAN": {"cell_angstrom": [10.5, 10.5, 28.0], "elements": "O O O O Si O O Si O O O Si O O Si O O Si O O O O O O O O O O Si O Si O Si O O Si O Si O O O O Si O Si O O Si O O Si Si Si O O Si O O O O O Si Si O Si Si O Si Si Si O O O O O O O O O O O Hf Hf O Hf Hf O O O O O O O O O O O O O Hf O Hf O Hf O O O Hf O O O O Hf O O O O O Hf O Hf O Hf Hf Hf Hf Hf Hf Hf Hf O O O Hf Hf O O Hf O O O Hf O Hf Dy O Dy O O Dy Dy O O O", "tags": "1011110101001111001100110100100110001000100101010101011100000001010010011121111122212121112221212222221212111222111122121121111121221222222211121111111111", "positions_angstrom": [[1.174, 1.749, 10.082], [8.316, 8.392, 5.471], [4.686, 5.153, 16.903], [1.765, 0.136, 12.044], [2.373, 1.372, 11.176], [8.94, 5.196, 12.745], [6.318, 6.711, 5.293], [3.039, 3.88, 13.014], [1.421, 1.264, 5.547], [5.66, 3.054, 10.9], [6.534, 1.057, 5.972], [5.37, 5.598, 5.984], [4.321, 9.185, 10.036], [4.437, 5.206, 9.672], [8.96, 8.018, 10.994], [9.244, 2.774, 14.333], [9.181, 1.003, 5.613], [1.27, 0.757, 8.844], [7.655, 1.875, 12.309], [7.026, 1.612, 17.341], [0.269, 9.429, 5.747], [5.67, 9.144, 5.779], [8.19, 7.838, 12.346], [2.991, 7.383, 8.91], [2.613, 5.385, 7.588], [6.707, 5.343, 11.166], [7.86, 4.992, 8.149], [8.038, 2.604, 7.329], [5.245, 4.607, 10.974], [3.978, 0.631, 5.748], [2.709, 4.539, 6.203], [9.028, 6.373, 10.251], [2.806, 8.639, 9.89], [3.137, 3.019, 6.501], [5.168, 0.045, 8.045], [8.206, 8.943, 8.372], [1.657, 9.713, 9.381], [0.126, 0.5, 6.13], [1.202, 4.577, 5.611], [2.591, 0.856, 7.917], [5.174, 1.242, 12.854], [9.595, 8.329, 7.793], [6.825, 8.054, 6.054], [4.272, 4.816, 12.293], [2.78, 1.459, 6.416], [3.673, 1.108, 10.244], [8.992, 4.563, 5.809], [8.309, 5.144, 11.332], [10.44, 6.802, 5.819], [6.195, 0.602, 10.432], [10.389, 5.257, 6.292], [1.169, 9.092, 12.05], [3.793, 6.082, 8.428], [10.368, 8.744, 11.116], [9.016, 4.012, 10.29], [6.152, 1.677, 11.682], [3.939, 5.173, 5.316], [8.042, 10.459, 7.806], [7.034, 8.044, 7.683], [0.086, 0.824, 7.743], [4.993, 6.322, 7.385], [9.786, 8.22, 6.178], [7.77, 4.099, 6.799], [8.089, 8.859, 9.941], [9.235, 4.966, 9.018], [4.862, 0.149, 9.651], [6.305, 4.276, 6.141], [5.329, 0.082, 6.422], [8.467, 1.471, 13.679], [7.97, 1.132, 6.694], [10.423, 5.112, 7.926], [2.326, 8.171, 11.36], [4.036, 8.275, 17.172], [9.862, 2.984, 18.994], [5.455, 6.581, 22.603], [9.676, 6.665, 18.927], [4.759, 3.064, 18.948], [7.52, 4.143, 17.887], [4.238, -0.369, 19.049], [2.74, 6.483, 15.34], [8.218, 1.33, 20.84], [1.498, 8.326, 22.229], [4.084, 10.078, 21.13], [9.501, 1.36, 16.725], [9.331, 3.08, 21.13], [3.046, 6.268, 17.39], [5.496, 4.824, 20.647], [6.699, 6.739, 18.41], [6.45, 3.576, 15.232], [7.531, 8.959, 15.492], [7.897, 6.576, 22.655], [2.645, 10.077, 22.654], [2.969, 4.828, 20.842], [6.832, 6.351, 14.524], [0.204, 6.579, 22.601], [1.61, 1.285, 17.033], [5.455, 3.077, 22.605], [0.247, 8.326, 20.644], [2.646, 3.077, 22.657], [1.497, 4.827, 22.229], [7.896, 10.077, 22.653], [6.75, 8.326, 22.23], [10.072, 9.276, 16.496], [1.498, 1.325, 22.229], [1.435, 7.609, 17.368], [0.246, 4.828, 20.643], [9.331, -0.345, 18.869], [8.066, -0.201, 16.804], [4.167, 6.518, 19.078], [2.968, 1.329, 20.841], [8.22, 8.327, 20.84], [8.217, 4.828, 20.839], [8.086, 3.047, 16.303], [4.38, 0.914, 16.794], [0.847, 8.685, 13.538], [9.555, 0.318, 13.545], [7.896, 3.079, 22.657], [5.496, 1.319, 20.647], [0.031, 8.487, 18.465], [0.245, 1.318, 20.645], [2.935, 10.09, 17.347], [7.449, 1.103, 14.933], [6.748, 1.326, 22.231], [5.504, 8.238, 18.551], [1.27, 7.801, 15.308], [10.28, 4.826, 18.31], [0.21, 1.201, 18.445], [5.868, 4.924, 18.539], [4.083, 3.079, 21.133], [5.467, 1.246, 18.493], [2.646, 6.577, 22.655], [5.496, 8.325, 20.647], [1.435, 9.949, 18.758], [9.334, 10.078, 21.128], [6.748, 4.827, 22.231], [2.968, 8.327, 20.84], [0.205, 3.079, 22.599], [4.083, 6.579, 21.13], [5.456, 10.078, 22.603], [0.204, 10.078, 22.601], [1.662, 4.962, 17.939], [8.232, 7.565, 14.34], [2.185, 9.619, 15.536], [9.334, 6.578, 21.128], [5.255, 1.779, 14.931], [6.686, 9.803, 18.174], [10.344, 4.684, 14.297], [3.791, 3.394, 14.357], [10.009, 6.783, 14.962], [0.476, 0.461, 15.212], [5.08, 5.247, 14.814], [9.747, 4.335, 16.433], [1.71, 4.695, 13.278], [2.648, 2.636, 12.07]]}, "notes_on_the_results": {"known_limit": "Where our DFT code holds a lanthanide's 4f shell in the core, it uses pslibrary's PAW files with an added f projector. That projector was set by agreement with VASP, so a repeat in VASP isn't wholly independent. "}, "run_times": ["melt and quench of 2 cells with the learned potential PET-MAD, 64 runs (154 atoms): 2,453 to 8,651 s each on 4 vCPUs (AMD EPYC, Intel Xeon).", "r²SCAN relaxation in our DFT code, 128 runs (154 atoms): 119 to 1,497 s each on 16 vCPUs (AMD EPYC, Intel Xeon).", "HSE06 single point in our DFT code, 4 runs (154 atoms): 420 to 805 s each on 16 vCPUs (AMD EPYC, Intel Xeon)."]}